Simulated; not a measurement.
{"conductor": "Os (hcp)", "boundary": "(20-25)[1-210] symmetric tilt boundary", "disorientation_deg": 72, "series": ["The resistance of grain boundaries in Os (hcp): symmetric tilt about [1-210]", "The resistance of the (20-25)[1-210] symmetric tilt boundary in hcp conductors"], "method": "Landauer transmission at zero bias between two semi-infinite perfect crystals, from plane-wave PAW DFT in our DFT code, in r²SCAN, PBEsol, LAK (the meta-GGA of Lebeda, Aschebrock and Kümmel) and PBEsol+SOC (with spin–orbit coupling), all on one structure. The junction's potential comes from a slab of 153 atoms, with about 15 Å or more of each crystal, k-points that span 38 Å or more, a Gaussian smearing of 0.1 eV and no search for lower electronic states. Each crystal's potential comes from a bulk run of its own. The plane waves fade out smoothly around 540 eV in r²SCAN, 330 eV in PBEsol, 570 eV in LAK and 330 eV in PBEsol+SOC. The conductance per area, G, is averaged over the electrons' energies at 300 K, with the atoms at rest, and is summed over 265 inequivalent k-points in r²SCAN, which the program refined. With G₁ and G₂ the perfect crystals' ballistic conductances, the specific resistance is 1/G − (1/G₁ + 1/G₂)/2, a formula that takes the arriving electrons' directions to be randomised. 1 fΩ m² is 10⁻¹⁵ Ω m². In r²SCAN, PBEsol, LAK and PBEsol+SOC we left out the program's second self-consistent run, at 300 K and on refined k-points.", "structure_found_by": "The clean boundary is flat, ordered and at 0 K. 3,532 trials on interatomic potentials, ranked by the learned potential PET-MAD, proposed its forms. r²SCAN relaxed the best in a periodic bicrystal, whose boundaries are about 12 Å apart, and this is the lowest that ended soundly, or the simplest that ties with it. It was then set between two perfect crystals at r²SCAN's lattice, which were held at the offset of that bicrystal's grains, and r²SCAN relaxed the 24 Å between them again, in a slab with about 7 Å or more of each.", "tests": "On 15 ordered grain boundaries in 11 conductors, 25 Å of each crystal in the slab changed the resistance by at most 0.5%. Relaxing a region about 10 Å thicker around each of those boundaries changed its resistance by at most 2%. As a second code, SIESTA with TBtrans repeated 200 of our smaller ordered boundaries in PBEsol, on the same structures and by the same formula. Of those, 95 had a guest, and 183 were drawn at random. It gave no result on 2 more. Our DFT code's whole resistance differed from SIESTA's by a median 1.3%, and by at most 20%.", "lab_check": "This method missed its lab check. As a share of what measured polycrystals show for each boundary crossed, which is itself uncertain by up to twofold, the median resistance of clean coincidence boundaries was about 90% in Al, 20% in Cu and 20% in Ni. Against less certain measurements it was about 50% in Au and 80% in Mo. Aluminium's coherent twin resisted 9 times as much as in its one measurement, in each of two programs. Earlier studies by this method missed too, as real boundaries in bulk metals resisted more than the calculated ones.", "doubts": ["Some of these results are doubtful; see the notes after them."], "results": {"r²SCAN": {"specific_resistance_fOhm_m2": 0.823, "conductance_per_fOhm_m2": 0.6663, "perfect_crystal's_ballistic_conductance_per_fOhm_m2": 1.48, "percent_of_channels_reflected": 54.9, "program's_estimate_of_the_k_sum's_error_in_the_conductance_percent": 1.0}, "PBEsol": {"specific_resistance_fOhm_m2": 0.812, "conductance_per_fOhm_m2": 0.6728, "perfect_crystal's_ballistic_conductance_per_fOhm_m2": 1.48, "percent_of_channels_reflected": 54.6, "program's_estimate_of_the_k_sum's_error_in_the_conductance_percent": 0.9}, "LAK": {"specific_resistance_fOhm_m2": 0.868, "conductance_per_fOhm_m2": 0.6405, "perfect_crystal's_ballistic_conductance_per_fOhm_m2": 1.44, "percent_of_channels_reflected": 55.6, "program's_estimate_of_the_k_sum's_error_in_the_conductance_percent": 0.7}, "PBEsol+SOC": {"specific_resistance_fOhm_m2": 0.852, "conductance_per_fOhm_m2": 0.6432, "perfect_crystal's_ballistic_conductance_per_fOhm_m2": 1.42, "percent_of_channels_reflected": 54.8, "program's_estimate_of_the_k_sum's_error_in_the_conductance_percent": 0.8}}, "range_across_methods_as_percent_of_their_mean": 6.7, "resistivity_that_one_such_boundary_across_a_line_every_10_nm_would_add_uOhm_cm": {"r²SCAN": 8.23, "PBEsol": 8.12, "LAK": 8.68, "PBEsol+SOC": 8.52}, "copper_calculated_likewise": {"boundary": "Σ5 (210)[001] symmetric tilt boundary", "specific_resistance_fOhm_m2": {"r²SCAN": 0.142, "PBEsol": 0.14, "LAK": 0.146}, "this_boundary's_over_that": {"r²SCAN": 5.8, "PBEsol": 5.8, "LAK": 5.9}}, "the_boundary": {"about": "In r²SCAN, for the clean boundary in the periodic bicrystal. A bond joins atoms within 3.28 Å. An atom is disturbed if its neighbours lie, as a root mean square, over a tenth of the shortest bond from their places in either grain. The grains are distorted even in their middles, so the bicrystal's two boundaries interact. ", "lattice_constants_A": [2.738, 2.738, 4.318], "energy_J_m2": 1.959, "excess_volume_A3_per_A2": 0.2, "repeat's_area_A2": 40.2, "the_boundary's_plane_is": "no mirror or glide plane", "disturbed_atoms_per_nm2": 34.9, "net_bonds_missing_per_nm2": 10.0, "shortest_distances_A": {"bicrystal": {"Os–Os": 2.56}, "bulk": {"Os–Os": 2.68}}}, "its_electrons": {"method": "r²SCAN", "percent_reflected_at_0.15_eV_below_the_Fermi_level_at_it_and_0.15_eV_above": [55, 55, 54], "least_and_most_Bader_charge_e": {"between_the_crystals": {"Os": [-0.05, 0.05]}, "in_the_lower_crystal": {"Os": 0.0}}}, "structure": {"repeat_in_the_plane_A": [[2.738, 0.0, 0.0], [1.369, 14.6673, 0.0]], "lower_crystal": {"fills_the_heights_below_A": -0.745, "vectors_A": [[-2.738, 0.0, 0.0], [1.369, -14.6673, 0.0], [0.0, -6.3753, 0.698]], "atoms_A": [["Os", 1.369, 11.729, 7.224], ["Os", 2.738, 13.639, 5.944]]}, "atoms_between_A": [["Os", 2.738, 8.509, -0.449], ["Os", 2.738, 12.333, -0.329], ["Os", 2.738, 2.129, 0.244], ["Os", 2.738, 5.959, 0.368], ["Os", 1.369, 10.421, 0.947], ["Os", 1.369, 14.247, 1.052], ["Os", 1.369, 4.056, 1.63], ["Os", 1.369, 7.885, 1.756], ["Os", 2.738, 12.333, 2.337], ["Os", 1.369, 1.509, 2.432], ["Os", 2.738, 5.97, 3.039], ["Os", 2.738, 9.783, 3.163], ["Os", 1.369, 14.245, 3.716], ["Os", 2.738, 3.418, 3.84], ["Os", 1.369, 7.885, 4.444], ["Os", 1.369, 11.684, 4.562], ["Os", 1.369, 1.487, 5.092], ["Os", 1.369, 5.339, 5.243], ["Os", 2.738, 13.592, 5.904], ["Os", 2.738, 9.791, 5.862], ["Os", 2.738, 3.401, 6.509], ["Os", 2.738, 7.237, 6.665], ["Os", 2.738, 0.848, 7.278], ["Os", 1.369, 11.712, 7.263], ["Os", 1.369, 5.31, 7.908], ["Os", 1.369, 9.195, 8.111], ["Os", 2.738, 13.656, 8.547], ["Os", 1.369, 2.759, 8.668], ["Os", 2.738, 7.246, 9.327], ["Os", 2.738, 11.087, 9.558], ["Os", 2.738, 0.793, 9.904], ["Os", 2.738, 4.617, 10.12], ["Os", 1.369, 9.097, 10.8], ["Os", 2.738, 13.607, 11.214], ["Os", 1.369, 2.654, 11.362], ["Os", 1.369, 6.486, 11.454], ["Os", 1.369, 11.501, 11.823], ["Os", 2.738, 0.538, 12.719], ["Os", 2.738, 4.422, 12.736], ["Os", 2.738, 9.646, 13.027], ["Os", 2.738, 6.895, 13.65], ["Os", 2.738, 13.199, 14.005], ["Os", 1.369, 2.454, 14.064], ["Os", 1.369, 4.955, 14.937], ["Os", 1.369, 8.672, 14.97], ["Os", 2.738, 0.417, 15.358], ["Os", 1.369, 11.266, 15.41], ["Os", 2.738, 2.951, 16.262], ["Os", 2.738, 6.769, 16.289], ["Os", 2.738, 13.14, 16.73], ["Os", 2.738, 9.357, 17.053], ["Os", 1.369, 4.847, 17.605], ["Os", 1.369, 1.016, 17.601], ["Os", 1.369, 11.276, 18.176], ["Os", 1.369, 7.424, 18.446], ["Os", 2.738, 2.92, 18.944], ["Os", 1.369, 13.792, 19.003], ["Os", 2.738, 9.342, 19.671], ["Os", 2.738, 5.481, 19.794], ["Os", 1.369, 1.021, 20.323], ["Os", 2.738, 11.881, 20.426], ["Os", 1.369, 7.414, 21.074], ["Os", 1.369, 3.563, 21.162], ["Os", 1.369, 13.775, 21.714], ["Os", 1.369, 9.961, 21.858], ["Os", 2.738, 5.469, 22.439], ["Os", 2.738, 1.637, 22.537], ["Os", 2.738, 11.864, 23.114], ["Os", 2.738, 8.029, 23.255]], "upper_crystal": {"fills_the_heights_above_A": 23.536, "vectors_A": [[2.738, 0.0, 0.0], [-1.369, 14.6673, 0.0], [0.0, 6.3753, 0.698]], "atoms_A": [["Os", 2.738, 2.938, 18.94], ["Os", 1.369, 1.028, 17.661]]}}, "notes_on_the_results": {"doubts": ["Few or none of the search's random starts led straight to this form, so a lower one may well exist.", "The bicrystal in which it was searched was distorted even in its grains' middles, so thicker grains may have another form.", "In the transmission's longer slab r²SCAN leaves a force of 0.22 eV/Å on a relaxed atom."]}, "run_times": ["r²SCAN relaxation between two leads, in our DFT code (109 atoms): 658 s on 32 vCPUs (AMD EPYC 9755).", "r²SCAN transmission in our DFT code (153 atoms): 114 s on one H100.", "PBEsol transmission in our DFT code (153 atoms): 136 s on one H100.", "LAK transmission in our DFT code (153 atoms): 152 s on one H100.", "PBEsol+SOC transmission in our DFT code (153 atoms): 639 s on one H100."]}